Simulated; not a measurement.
{"formula": "Ag3ReCl8", "space_group": "C222", "property": "Bader charges", "method": {"name": "r²SCAN+rVV10, with Bader's analysis of the density", "program": "our DFT code", "known_error": "In our tests on over 100 crystals, our DFT code's and VASP's mean charges of an element differed by 0.01 e in the median, and by about 0.3 e at most, in perchlorates, where our DFT code's match a calculation with all the electrons."}, "notes": ["A Bader charge is not an oxidation state: in a salt it's usually smaller, and in an alloy it also counts how the atoms share the space.", "Our own script averages the atoms' charges, and gives any maximum of the density on a bond between two like atoms of a non-metal or metalloid to those atoms.", "Electrons between the atoms, as in an electride, count as an atom's unless the density has a maximum there.", "The values leave out spin–orbit coupling.", "The remaining notes are on the crystal's structure and ground state.", "Without a U, r²SCAN+rVV10 can turn an insulating oxide or halide with moments into a metal.", "The magnetic orders were compared without spin–orbit coupling, which is strong on Re, and can change which is lowest.", "r²SCAN+rVV10 can give a metal moments that are too large, or that the real one lacks, and can choose the wrong order."], "caution": "The crystal's structure or ground state is in some doubt; see the notes after the results.", "structure": {"cell": {"a": 6.978, "b": 10.839, "c": 7.818}, "sites": [["Ag", "2a", 0, 0, 0], ["Ag", "4k", 0.25, 0.25, 0.7635], ["Re", "2d", 0, 0, 0.5], ["Cl", "4g", 0, 0.2286, 0], ["Cl", "4h", 0, 0.2187, 0.5], ["Cl", "8l", 0.2399, -0.0037, 0.7101]], "relaxed_in": "r²SCAN+rVV10", "starting_structure": "a calculated one from the Alexandria database"}, "values": {"mean_charges_e": {"Ag": 0.7, "Re": 1.85, "Cl": -0.49}, "mean_basin_volumes_Å3": {"Ag": 18.8, "Re": 13.1, "Cl": 27.7}}, "ground_state": {"method": "r²SCAN+rVV10", "program": "our DFT code", "energy_above_hull_meV_per_atom": 22, "magnetic_order": "ferromagnetic", "kind_of_order_is_decided_in_this_method": false}, "notes_on_the_results": {"notes": ["The remaining notes are on the crystal's structure and ground state.", "The magnetic order is undecided, since the lowest states are too close to rank with confidence.", "The ground state's Fermi level lies about 0.6 eV below a gap of about 0.5 eV, with 1 hole between them for every 12 atoms."]}, "run_times": {"this_property": ["Our DFT code, r²SCAN+rVV10 single point with Bader charges (12 atoms, 320 k-points, spin-polarised): 79 s on 16 vCPUs (Intel Xeon)."]}}